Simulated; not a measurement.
{"material": "amorphous As₃₉Sb₂₄Se₃₇", "nominal_atomic_percent": {"As": 39.0, "Sb": 24.0, "Se": 37.0}, "how_its_cells_were_made": "A learned potential (a NEP) cooled 6 melts of about 100 atoms (starting temperature 1200 K) at 0.7 K/ps, under 0.3 GPa, and another, PET-MAD, annealed them. VASP, in r²SCAN+rVV10 without spin, then relaxed each glass's atoms and volume at 0 K. The melts were cooled under a load, which was chosen to bring six trial glasses near their measured densities. So fast a quench leaves more disorder than a real glass has, and the composition may really crystallise or unmix.", "cell": "Number 4 of 6. One cell's values scatter about the glass's.", "atoms_in_the_cell": {"As": 40, "Sb": 24, "Se": 38}, "structure": {"method": "A learned potential's quench, last relaxed in r²SCAN+rVV10 by our DFT code.", "cubic_cell_side_angstrom": 14.254, "positions_angstrom": {"As": [[0.8, 3.83, 6.47], [4.91, 10.09, 8.21], [9.02, 0.09, 0.72], [12.8, 5.27, 13.22], [10.66, 0.54, 13.12], [14.07, 10.67, 11.33], [2.22, 1.71, 3.3], [10.16, 2.93, 12.85], [3.71, 8.26, 6.94], [12.51, 12.0, 13.1], [1.3, 3.99, 2.88], [11.71, 3.63, 0.42], [4.77, 8.82, 4.75], [0.83, 12.4, 1.62], [10.6, 10.58, 12.94], [3.44, 4.35, 14.12], [4.82, 4.59, 6.43], [1.57, 13.63, 12.39], [5.96, 6.79, 11.88], [7.23, 6.97, 5.9], [13.52, 10.69, 0.69], [3.41, 3.79, 11.69], [2.52, 12.03, 14.02], [10.44, 7.64, 1.52], [1.59, 12.11, 10.46], [0.69, 13.99, 9.05], [10.5, 8.61, 9.54], [5.52, 6.63, 7.63], [12.24, 7.31, 8.33], [9.16, 8.03, 3.58], [1.14, 10.04, 13.37], [1.16, 3.53, 0.42], [4.77, 7.65, 13.9], [12.67, 3.71, 7.13], [1.96, 1.23, 0.87], [11.26, 10.94, 9.11], [13.24, 0.09, 10.86], [11.85, 8.53, 11.61], [9.64, 11.64, 10.91], [0.86, 8.79, 9.82]], "Sb": [[9.64, 5.05, 1.39], [9.05, 5.29, 6.94], [4.24, 5.07, 3.66], [3.13, 10.49, 3.37], [6.34, 10.61, 6.0], [3.82, 2.91, 8.35], [2.39, 6.7, 13.31], [5.07, 12.79, 10.52], [6.0, 13.35, 2.46], [11.62, 3.32, 10.6], [5.11, 13.76, 6.66], [5.45, 1.26, 13.67], [12.43, 1.66, 5.56], [8.67, 5.77, 9.88], [13.52, 7.52, 0.41], [7.11, 10.53, 13.69], [8.58, 1.86, 3.95], [12.5, 5.39, 4.92], [10.46, 6.39, 12.38], [5.95, 2.97, 11.39], [11.44, 10.5, 5.3], [0.45, 12.85, 5.11], [9.13, 0.13, 10.99], [6.73, 7.85, 2.29]], "Se": [[6.59, 5.21, 2.54], [1.57, 7.16, 1.52], [7.75, 13.55, 4.31], [11.34, 0.82, 9.47], [7.94, 8.04, 14.17], [6.71, 13.44, 12.62], [1.23, 10.39, 5.18], [13.93, 2.22, 11.61], [13.27, 3.29, 3.18], [3.49, 12.04, 7.85], [12.37, 12.57, 3.99], [1.54, 4.0, 8.75], [13.82, 9.09, 7.78], [10.96, 7.41, 6.28], [10.52, 1.03, 2.33], [9.46, 10.43, 3.59], [6.88, 4.83, 12.93], [4.01, 5.92, 10.67], [12.53, 7.45, 2.79], [13.97, 7.06, 10.83], [8.05, 8.92, 7.01], [4.71, 9.79, 12.81], [0.83, 6.1, 5.75], [3.03, 1.12, 6.67], [9.96, 4.56, 3.92], [10.02, 11.74, 7.22], [4.5, 2.52, 3.17], [7.63, 2.06, 0.73], [7.57, 10.5, 10.82], [9.91, 1.51, 6.15], [13.5, 12.92, 7.47], [3.8, 12.97, 3.95], [14.03, 0.26, 1.15], [6.88, 3.44, 6.58], [8.91, 3.23, 9.72], [6.07, 10.8, 2.09], [6.35, 0.11, 8.95], [3.43, 0.52, 11.32]]}}, "density": {"method": "The volume that VASP's r²SCAN+rVV10 gave after the learned potential's quench.", "known_error": "It was about 4% under the measured density in 32 chalcogenide glasses and films.", "g_per_cm3": 5.11}, "thermal_conductivity": {"method": "Calculated by the harmonic theory of Allen and Feldman, in r²SCAN+rVV10 without spin, by our plane-wave PAW DFT code. That relaxed the cell's atoms again at its volume, to 0.003 eV/Å, and found its force constants by perturbation theory, at 300 eV and Γ. They were interpolated to 4×4×4 wavevectors, with the long-ranged forces of the Born charges. A mode's diffusivity sums its couplings to the others by the heat flux, and we gave that sum's delta function a Gaussian's standard deviation of 0.36 meV, which is four spacings of the lower half of the modes. The modes have Bose–Einstein statistics, and the structure is frozen at every temperature. Anharmonicity, the long free paths of sound waves, any electrons' heat and a film's interfaces are left out.", "known_error": "It usually reads low, and it failed its check on changes. For about 35 chalcogenide glasses and films at room temperature, it gave a median of about 0.75 of the measured value, and 0.6 to 1.15 for eight in ten. Most bulk selenides read about 0.7, as did Ge₂Sb₂Te₅, the best-measured film, while one laboratory's films and two Te-rich glasses mostly read high. It followed the changes among bulk Ge–Ga–Se glasses, but among like tellurides it did worse than assuming none. Other temperatures are unchecked, and many such glasses soften or crystallise below 600 K.", "at_300_k_w_per_m_k": 0.166, "along_x_y_and_z_at_300_k_w_per_m_k": [0.17, 0.17, 0.158], "by_temperature_w_per_m_k": {"100 K": 0.152, "150 K": 0.16, "200 K": 0.164, "250 K": 0.165, "300 K": 0.166, "400 K": 0.167, "500 K": 0.168, "600 K": 0.168}}, "dielectric_response": {"method": "Perturbation theory in r²SCAN+rVV10 by our DFT code, on one shifted k-point, with the ions' part from the harmonic modes at Γ. One soft mode can dominate that part in a cell.", "known_error": "These weren't checked against measurements, and defect levels in a quenched cell's gap can inflate them. In 99 chalcogenide cells the electronic constant was a median 6% above that of a method in VASP, and the static one 9%. In this cell, the program warned that the k-points may be too few for this response.", "electronic_dielectric_constant": 16.7, "static_dielectric_constant": 29.1, "mean_born_charges_e": {"As": 0.3, "Sb": 2.69, "Se": -2.02}}, "run_times": ["r²SCAN+rVV10 relaxation, perturbation theory with a field and Allen–Feldman sums in our DFT code (102 atoms): 1,094 s on 16 vCPUs (AMD EPYC)."]}